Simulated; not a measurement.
{"formula": "ZrGeTe3Se", "space_group": "Cmc2_1", "property": "effective masses", "method": {"name": "r²SCAN+rVV10 without spin–orbit coupling or phonons, as the bare bands' conductivity masses, averaged over each edge's carriers at 300 K", "program": "The DFT code and BoltzTraP2 26.3.1", "known_error": "In our tests against HSE06 with spin–orbit coupling, r²SCAN's mean masses were 8% off for the electrons of 12 semiconductors and 13% off for the holes of nine, which were mostly too light."}, "notes": ["The layers lie in the ac plane.", "A carrier's mass is the harmonic mean over directions.", "The distance to the next band is the least at one k-point, among the states within 0.1 eV of the edge.", "Spin–orbit coupling on its heavy atoms can change the masses markedly.", "Coordinates of k are in the reciprocal axes of the conventional cell."], "caution": "The crystal's structure or ground state is in some doubt; see the notes after the results.", "values": {"electron_mass_mₑ": 0.35, "electron_masses_by_direction_mₑ": {"along a": 0.29, "along b": 0.37, "along c": 0.4}, "electron_mass_within_layers_mₑ": 0.33, "electron_density_of_states_mass_mₑ": 0.57, "effective_density_of_conduction_states_at_300_K_per_cm3": 1.1e+19, "conduction_bottom_at": "zone-boundary point k = (0, 0, 0.5)", "distance_to_the_next_conduction_band_eV": 0.0, "hole_mass_mₑ": 0.52, "hole_masses_by_direction_mₑ": {"along c": 0.26, "along a": 0.97, "along b": 0.99}, "hole_mass_within_layers_mₑ": 0.42, "hole_density_of_states_mass_mₑ": 0.82, "effective_density_of_valence_states_at_300_K_per_cm3": 1.9e+19, "valence_top_at": "zone-boundary point k = (0, 1, 0)", "distance_to_the_next_valence_band_eV": 0.09}, "structure": {"cell": {"a": 3.932, "b": 15.661, "c": 10.97}, "sites": [["Zr", "4a", 0, 0.1539, 0], ["Ge", "4a", 0, 0.2729, 0.2005], ["Te", "4a", 0, 0.2144, 0.4307], ["Te", "4a", 0, 0.4028, 0.6883], ["Te", "4a", 0, 0.4863, 0.4692], ["Se", "4a", 0, 0.129, 0.7401]], "relaxed_in": "r²SCAN+rVV10", "starting_structure": "a calculated one from the Open Quantum Materials Database"}, "ground_state": {"method": "r²SCAN+rVV10", "program": "dft", "energy_above_hull_meV_per_atom": 39, "magnetic_order": "none"}, "notes_on_the_results": {"notes": ["Two bands meet at the conduction bottom, to within 5 meV.", "The remaining notes are on the crystal's structure and ground state.", "In r²SCAN+rVV10, a gap as narrow as this crystal's is often half the real one, or less."]}, "run_times": {"this_property": ["r²SCAN+rVV10 single point with band energies, 6 runs (12 atoms, 80 k-points): from 24 s (bands at 48 k-points) to 46 s (bands at 320 k-points) on 16 vCPUs, summing to 3.2 min.", "r²SCAN+rVV10 single point with band energies (12 atoms, 80 k-points, bands at 1 k-point): 26 s on 4 vCPUs (AMD EPYC).", "BoltzTraP2, band interpolation and Boltzmann transport (12 atoms, 6 bands, 637 irreducible k-points): 20 s on 4 vCPUs (AMD EPYC).", "Together these used 55 vCPU-minutes."]}}